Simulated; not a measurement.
{"property": "core-level binding energies and their shifts (XPS)", "surface": "bare monoclinic ZrO₂(-111)", "species": "Zr(NMe2)4 (tetrakis(dimethylamido)zirconium), adsorbed whole. Its Zr is bonded to 2 O of the surface; 2 of its N are each bonded to 1 Zr of the surface.", "structure_from": "r²SCAN+rVV10 in our DFT code relaxed it, after a search with a learned potential. It's the lowest structure found in which the adsorbate stays whole, but the search also met a lower product of a reaction. In that functional it lies at -3.70 eV from the clean slab and the free adsorbate.", "series": ["Core levels after adsorption of compounds of Zr on bare monoclinic ZrO₂(-111), changing the ligands", "Core levels after adsorption of the compounds M(NMe2)4 on bare monoclinic ZrO₂(-111), changing the central atom M", "Core levels after adsorption of Zr(NMe2)4 on bare oxides, changing the oxide", "Core levels after adsorption of Zr(NMe2)4 on monoclinic ZrO₂(-111), changing how the surface is ended"], "slab": "The slab was cut from the bulk crystal, with 3 trilayers, of which the lowest is held. Its back is bare and relaxed. Here its cell has 72 O, 37 Zr, 8 C, 4 N and 24 H in all, on 1.33 nm², which makes 0.75 of the added species per nm².", "definition": "A binding energy is the energy that takes one electron out of that atom's core shell, with the other electrons relaxed and the nuclei held, as in the main line of an X-ray photoelectron spectrum (XPS). It counts from the clean face's vacuum level, with the substrate's own lines held where they are on the clean face, as spectra are aligned in practice. A measured spectrum counts from the sample's Fermi level, and so lies several eV lower, so it's the distances between the lines here, the substrate's included, that compare with one. A shift is this line less the other, so that a positive one is a higher binding energy. Its initial-state part is the change in the depth of the shell's Kohn–Sham level without a hole, and its final-state part is the rest, which is negative where the hole is better screened. Satellites, multiplets and vibrations are left out.", "method": "Plane-wave PAW DFT in VASP 6.6.1, in r²SCAN, HSE06 and PBEsol, all on that one structure, with a cutoff of 450 eV, real-space projectors, Gaussian smearing of 0.05 eV, the Γ point, and the Coulomb kernel cut off across the vacuum. The PAW files are O, Zr_sv, C, N_GW and H. Each energy is the difference of two self-consistent total energies, with and without the hole (ΔSCF). The hole is spherical and has no spin, and the rest of the core is frozen. The runs have no spin. The electron leaves the slab. Our own classical correction turns the thin slab, with a hole in every cell, into a thick solid with one hole. It treats the hole as a charge in a layered dielectric (after Komsa and Pasquarello, Phys. Rev. Lett. 110, 095505, 2013), whose permittivity is the slab's own answer to a field in r²SCAN. With a hole the bands' fillings are held, with few or no empty bands, so VASP's warnings of too few bands and of their order are expected. The energy is minimised until a step gains under 3 meV, or for at most 16 steps (twice, if those still gain over 30), in PBEsol from the ground state's orbitals, and then in each other functional from the last one's. That aims at the state which grows out of the ground state, though where the hole pulls an empty level down, electrons can drift into it. Charges are Bader's, from critic2, and count the hole's own. They're only a rough guide to a shift, since a hole makes its atom's basin swell, and the border between two atoms of one element moves easily. So a species' gain of Bader electrons overstates what the hole draws from the slab, most of all where its atom is bonded to the surface. A bond here is a distance within about 0.4 Å of the sum of two covalent radii.", "scale": "The calculation gives only differences, so each functional is made to match one measured line of each element, which no shift depends on: Zr 3d5/2 at 178.8 eV from the Fermi level in zirconium (as given by the X-Ray Data Booklet), with HSE06 made to match r²SCAN on ZrCl4 gas instead; N 1s at 405.52 eV in NH3 gas (as given by Jana and Herbert, 2023); C 1s at 290.84 eV in CH4 gas (as given by Wang and Chong, 2025); O 1s at 539.9 eV in H2O gas (as given by Ozaki et al., 2016). ", "known_errors": "Our lab check was on OH, water and small molecules on oxides, half of them on TiO₂. r²SCAN missed 14 measured shifts between two lines of one element in one sample by 0.30 eV on average, or 11% of their mean size (HSE06 by 0.31 eV and PBEsol by 0.29 eV), and by 1.1 at most, and had the right sign in 14 of the 14 of 0.2 eV or more. It missed 4 distances between lines of unlike elements by 0.34 eV on average, or 0.16% (HSE06 by 0.26 eV and PBEsol by 0.53 eV), and by 0.5 at most. That met our own marks. It had no case like this one, with such a species on this sort of substrate, so these values' errors may be larger. A transition metal's own line in a compound is less sure: r²SCAN missed 6 measured shifts of Ti, Cr, Fe and Co between gases by 0.45 eV on average, or 18% (HSE06 by 0.30 eV). The scale of Zr is set in a metallic crystal, and carries over to other materials less well. On such scales r²SCAN's binding energies of gases were off from measurements by -0.1 to +0.1 eV for Sn, -1.2 to -0.3 eV for Ti, -1.1 to -0.3 eV for Cr, +0.3 to +0.4 eV for Fe and +0.2 to +0.9 eV for Co (at most 0.3%), and no other element was tested. A distance between such a line and another element's has that error too, and shifts between like compounds should be surer. On the molecules by which we chose the PAW files, r²SCAN's shifts differed on average from those of all-electron PySCF, whose whole core relaxes, by 0.05 eV for Zr (2%; 4 molecules; 0.05 eV in the final-state part alone), 0.04 eV for N (1%; 8 molecules; 0.02 eV in the final-state part alone), 0.05 eV for C (1%; 10 molecules; 0.03 eV in the final-state part alone) and 0.03 eV for O (2%; 8 molecules; 0.05 eV in the final-state part alone). In tests on a few insulators and semiconductors, a line moved by 0.03 eV on average and 0.16 at most with the holes twice as far apart, at the same coverage (21 holes, in PBEsol); by 0.03 eV on average and 0.10 at most with a thicker slab (9 holes, in PBEsol); by 0.01 eV on average and 0.08 at most with a finer k-mesh (15 holes, in PBEsol); by 0.03 eV on average and 0.13 at most with a cutoff of 600 eV and exact projectors (9 holes, in r²SCAN). Between our thin slabs of one compound, the distance of the substrate's own lines from each other varies by up to about 0.4 eV (0.7 in SrTiO₃). No shift of a surface species from a free molecule was checked against measurements, and such a one also has the error of the face's vacuum level. The lines are for this coverage, and include the field of the species in the other cells. In three PBEsol tests outside metals, a quarter of the coverage moved a line by 0.14 to 0.37 eV, or 14 to 27% of the species' change to the vacuum level. A line also depends on its structure: bonds 0.02 Å shorter moved one molecule's Hf 4f by 0.22 eV.", "substrate": {"about": "Its own lines are of a hole on one atom near the clean slab's middle, which is only 4 Å under its outermost atoms, moved by their initial-state shifts to the mean of that element's atoms there.", "binding_energy_eV": {"Zr 3d5/2": {"r²SCAN": 186.73, "HSE06": 186.76, "PBEsol": 186.43}, "O 1s": {"r²SCAN": 535.15, "HSE06": 535.18, "PBEsol": 535.34}}, "standard_deviation_of_those_atoms'_levels_in_r²SCAN_eV": {"Zr": 0.09, "O": 0.29}, "electronic_permittivity_in_the_slab's_middle_in_r²SCAN": 4.9, "change_of_the_vacuum_level_from_the_clean_face's_in_r²SCAN_eV": -0.54}, "lines": [{"line": "Zr 3d5/2", "atom": "Zr1", "which_is": "Zr in Zr(NMe2)4, bonded to 4 N, and to 2 O of the surface", "atoms_like_it_with_itself": 1, "bond_lengths_ang": {"N": [2.07, 2.09, 2.25, 2.31], "surface O": [2.19, 2.39]}, "height_over_the_clean_face's_outermost_heavy_atom_ang": 1.7, "binding_energy_eV": {"r²SCAN": 185.65, "HSE06": 185.63, "PBEsol": 185.35}, "shifts": [{"from": "the substrate's own line", "eV": {"r²SCAN": -1.08, "HSE06": -1.14, "PBEsol": -1.07}, "initial-state_part_in_r²SCAN_eV": -1.04, "final-state_part_in_r²SCAN_eV": -0.04}, {"from": "free Zr(NMe2)4's Zr bonded to 4 N", "eV": {"r²SCAN": 0.43, "HSE06": 0.4, "PBEsol": 0.42}, "initial-state_part_in_r²SCAN_eV": 1.33, "final-state_part_in_r²SCAN_eV": -0.9}], "in_r²SCAN": {"bader_charge_without_and_with_the_hole_e": [2.48, 2.43], "species'_gain_of_bader_electrons_with_the_hole": 0.3, "correction_for_the_hole's_images_already_included_eV": 2.72}}, {"line": "N 1s", "atom": "N2", "which_is": "N in Zr(NMe2)4, bonded to 2 C and Zr, and to Zr of the surface", "atoms_like_it_with_itself": 2, "bond_lengths_ang": {"C": [1.46, 1.46], "Zr": [2.25], "surface Zr": [2.31]}, "height_over_the_clean_face's_outermost_heavy_atom_ang": 1.4, "binding_energy_eV": {"r²SCAN": 402.62, "HSE06": 402.71, "PBEsol": 402.8}, "shifts": [{"from": "free Zr(NMe2)4's N bonded to 2 C and Zr", "eV": {"r²SCAN": -0.22, "HSE06": -0.17, "PBEsol": -0.21}, "initial-state_part_in_r²SCAN_eV": 0.82, "final-state_part_in_r²SCAN_eV": -1.04}], "in_r²SCAN": {"bader_charge_without_and_with_the_hole_e": [-1.32, -1.22], "species'_gain_of_bader_electrons_with_the_hole": 0.22, "range_of_the_like_atoms'_initial-state_shifts_from_this_one_eV": [0.0, 0.28], "correction_for_the_hole's_images_already_included_eV": 2.62}}, {"line": "C 1s", "atom": "C3", "which_is": "C in Zr(NMe2)4, bonded to 3 H and N", "atoms_like_it_with_itself": 7, "bond_lengths_ang": {"H": [1.09, 1.1, 1.1], "N": [1.45]}, "height_over_the_clean_face's_outermost_heavy_atom_ang": 4.1, "binding_energy_eV": {"r²SCAN": 290.47, "HSE06": 290.46, "PBEsol": 290.49}, "shifts": [{"from": "free Zr(NMe2)4's C bonded to 3 H and N (the mean of 8 such atoms, at 290.89 eV in r²SCAN, which lie from 290.81 to 290.98)", "eV": {"r²SCAN": -0.42, "HSE06": -0.46, "PBEsol": -0.38}, "initial-state_part_in_r²SCAN_eV": 0.53, "final-state_part_in_r²SCAN_eV": -0.95}], "in_r²SCAN": {"bader_charge_without_and_with_the_hole_e": [0.37, -0.76], "species'_gain_of_bader_electrons_with_the_hole": 0.17, "range_of_the_like_atoms'_initial-state_shifts_from_this_one_eV": [-0.13, 0.06], "correction_for_the_hole's_images_already_included_eV": 2.94}}, {"line": "C 1s", "atom": "C4", "which_is": "C in Zr(NMe2)4, bonded to 3 H and N", "atoms_like_it_with_itself": 1, "bond_lengths_ang": {"H": [1.1, 1.1, 1.11], "N": [1.46]}, "height_over_the_clean_face's_outermost_heavy_atom_ang": 1.3, "binding_energy_eV": {"r²SCAN": 290.69, "HSE06": 290.74, "PBEsol": 290.62}, "shifts": [{"from": "free Zr(NMe2)4's C bonded to 3 H and N (the mean of 8 such atoms, at 290.89 eV in r²SCAN, which lie from 290.81 to 290.98)", "eV": {"r²SCAN": -0.2, "HSE06": -0.18, "PBEsol": -0.25}, "initial-state_part_in_r²SCAN_eV": 1.21, "final-state_part_in_r²SCAN_eV": -1.41}], "in_r²SCAN": {"bader_charge_without_and_with_the_hole_e": [0.3, -0.78], "species'_gain_of_bader_electrons_with_the_hole": 0.17, "correction_for_the_hole's_images_already_included_eV": 2.58}}, {"line": "N 1s", "atom": "N5", "which_is": "N in Zr(NMe2)4, bonded to 2 C and Zr", "atoms_like_it_with_itself": 2, "bond_lengths_ang": {"C": [1.44, 1.45], "Zr": [2.09]}, "height_over_the_clean_face's_outermost_heavy_atom_ang": 2.7, "binding_energy_eV": {"r²SCAN": 402.3, "HSE06": 402.29, "PBEsol": 402.51}, "shifts": [{"from": "free Zr(NMe2)4's N bonded to 2 C and Zr", "eV": {"r²SCAN": -0.55, "HSE06": -0.59, "PBEsol": -0.5}, "initial-state_part_in_r²SCAN_eV": 0.42, "final-state_part_in_r²SCAN_eV": -0.97}], "in_r²SCAN": {"bader_charge_without_and_with_the_hole_e": [-1.29, -1.21], "species'_gain_of_bader_electrons_with_the_hole": 0.18, "range_of_the_like_atoms'_initial-state_shifts_from_this_one_eV": [0.0, 0.23], "correction_for_the_hole's_images_already_included_eV": 2.77}}, {"line": "Zr 3d5/2", "atom": "Zr6", "which_is": "surface Zr bonded to 6 O, and to N of the species", "atoms_like_it_with_itself": 2, "bond_lengths_ang": {"O": [2.07, 2.1, 2.17, 2.18, 2.18, 2.38], "species N": [2.31]}, "height_over_the_clean_face's_outermost_heavy_atom_ang": -0.8, "binding_energy_eV": {"r²SCAN": 186.46, "HSE06": 186.49, "PBEsol": 186.15}, "shifts": [{"from": "the substrate's own line", "eV": {"r²SCAN": -0.27, "HSE06": -0.27, "PBEsol": -0.28}, "initial-state_part_in_r²SCAN_eV": -0.24, "final-state_part_in_r²SCAN_eV": -0.03}], "in_r²SCAN": {"bader_charge_without_and_with_the_hole_e": [2.63, 2.65], "range_of_the_like_atoms'_initial-state_shifts_from_this_one_eV": [0.0, 0.14], "correction_for_the_hole's_images_already_included_eV": 2.43}}, {"line": "O 1s", "atom": "O7", "which_is": "surface O bonded to 3 Zr, and to Zr of the species", "atoms_like_it_with_itself": 1, "bond_lengths_ang": {"Zr": [2.17, 2.34, 2.38], "species Zr": [2.39]}, "height_over_the_clean_face's_outermost_heavy_atom_ang": -0.4, "binding_energy_eV": {"r²SCAN": 534.96, "HSE06": 534.98, "PBEsol": 535.12}, "shifts": [{"from": "the substrate's own line", "eV": {"r²SCAN": -0.19, "HSE06": -0.2, "PBEsol": -0.22}, "initial-state_part_in_r²SCAN_eV": -0.11, "final-state_part_in_r²SCAN_eV": -0.08}], "in_r²SCAN": {"bader_charge_without_and_with_the_hole_e": [-1.39, -0.85], "correction_for_the_hole's_images_already_included_eV": 2.45}}, {"line": "O 1s", "atom": "O8", "which_is": "surface O bonded to 2 Zr, and to Zr of the species", "atoms_like_it_with_itself": 1, "bond_lengths_ang": {"Zr": [2.07, 2.18], "species Zr": [2.19]}, "height_over_the_clean_face's_outermost_heavy_atom_ang": 0.1, "binding_energy_eV": {"r²SCAN": 534.54, "HSE06": 534.53, "PBEsol": 534.73}, "shifts": [{"from": "the substrate's own line", "eV": {"r²SCAN": -0.61, "HSE06": -0.65, "PBEsol": -0.61}, "initial-state_part_in_r²SCAN_eV": -0.61, "final-state_part_in_r²SCAN_eV": 0.0}], "in_r²SCAN": {"bader_charge_without_and_with_the_hole_e": [-1.31, -0.81], "correction_for_the_hole's_images_already_included_eV": 2.48}}], "agreement_of_the_functionals": {"shifts_whose_sign_they_agree_on": 9, "shifts_whose_sign_they_disagree_on": 0, "their_mean_span": "0.05 eV, or 11% of the shifts' mean size"}, "clean_face's_top_atoms'_binding_energies_in_r²SCAN_eV": ["O bonded to 2 Zr, 0.0 Å deep: 534.21", "Zr bonded to 6 O, 1.4 Å deep: 186.75", "O bonded to 3 Zr, 0.4 Å deep: 534.88", "Zr bonded to 7 O, 1.4 Å deep: 186.50", "O bonded to 4 Zr, 2.1 Å deep: 535.05", "O bonded to 3 Zr, 0.9 Å deep: 534.73", "O bonded to 3 Zr, 2.5 Å deep: 534.99"], "structure": {"about": "In Å, with z along the outward normal. The atoms with lines are numbered, and the rest of the species and the slab's nearest atoms follow.", "cell_ang": [[11.97, 0.0, 0.0], [-4.981, 11.115, 0.0], [0.0, 0.0, 25.0]], "atoms": ["Zr1 0.00 0.00 0.00", "N2 -0.56 2.16 -0.23", "C3 -1.92 0.05 2.41", "C4 1.63 -2.58 -0.39", "N5 -1.77 -0.40 1.04", "Zr6 -0.15 2.01 -2.50", "O7 -1.29 -0.02 -2.01", "O8 1.34 0.74 -1.56", "C -3.03 -0.90 0.54", "H -3.44 -1.69 1.19", "H -3.80 -0.11 0.49", "H -2.93 -1.34 -0.45", "H -2.78 0.73 2.52", "H -1.03 0.60 2.75", "H -2.09 -0.79 3.10", "N 0.22 -2.24 -0.54", "C -0.50 -3.17 0.34", "H 1.85 -3.60 -0.77", "H 2.30 -1.84 -0.85", "H 1.93 -2.62 0.67", "H -1.58 -3.03 0.26", "H -0.21 -3.03 1.39", "H -0.26 -4.21 0.08", "C -1.92 2.53 0.14", "C 0.37 3.09 0.42", "H -2.66 1.91 -0.39", "H -2.14 3.58 -0.10", "H -2.10 2.38 1.21", "H 1.40 2.84 0.17", "H 0.18 4.13 0.11", "H 0.26 3.05 1.51", "C 2.80 0.57 1.30", "N 1.47 0.01 1.45", "C 1.37 -0.70 2.71", "H 2.91 1.06 0.33", "H 3.02 1.31 2.09", "H 3.57 -0.21 1.37", "H 0.40 -1.20 2.80", "H 2.15 -1.47 2.80", "H 1.48 -0.03 3.57", "Zr 2.53 0.12 -3.15", "O 1.25 3.54 -2.53", "O 0.89 1.14 -4.10", "O -1.94 1.93 -3.74", "Zr -3.17 0.37 -3.02", "O -1.23 3.89 -2.24", "Zr -0.67 -2.16 -2.71", "O 1.30 -1.53 -3.06", "O 0.52 -3.93 -2.81", "Zr 2.46 -3.32 -3.13", "O -1.92 -3.73 -2.11", "O -2.71 -1.63 -3.53", "O -4.87 -2.74 -1.65", "O -4.19 4.71 -1.67", "O 4.37 -3.73 -2.23", "O -4.32 2.18 -2.78", "O 4.39 0.07 -2.09", "Zr -5.75 5.55 -2.58", "Zr -3.13 3.87 -3.12", "Zr -0.02 5.40 -2.86", "O -5.10 -0.15 -2.54", "O 3.71 -1.73 -3.80", "O 3.57 2.06 -3.60", "O 2.89 -5.30 -3.66"]}, "run_times": ["the ground state of a slab in VASP, in PBEsol and then r²SCAN and then HSE06, with its answer to a field (145 atoms): 3,194 s on 16 vCPUs (Intel Xeon).", "a core hole of a slab in VASP, in PBEsol and then r²SCAN and then HSE06, 8 runs (145 atoms): 1,740 to 2,458 s each on 16 vCPUs (AMD EPYC, Intel Xeon)."]}